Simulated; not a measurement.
{"material": "amorphous SiO₂/largely crystalline HfO₂ with an oxide layer of 75% Ba and 25% Ti", "family": "dipole layers between amorphous silica and largely crystalline hafnia", "design": {"dopant": "Ba", "codopant": "Ti", "share": 25}, "added_cations_1e14_per_cm2": {"Ba": 5.44, "Ti": 1.81}, "method": "Learned potentials made this structure. NEP89 quenched the two films, and PET-MAD relaxed them, and then, with every mass set to 25 u, melted the middle of the stack at 5000 K, held it at 3200 K for 4.5 ps, cooled it to 1400 K in 9 ps and then to 100 K, and relaxed it. r²SCAN at 500 eV (PAW, Γ point, dipole correction) then relaxed it for up to 12 steps, towards 0.12 eV/Å. Atoms tagged 0 stayed where the potentials put them, and those tagged 2 moved as one body. The undoped stacks' and crystalline oxides' values were calculated beforehand in the DFT code, with the same PAW files. A threshold shift is the vacuum step of a blank, which is the same stack with a layer of HfO₂, less this stack's.", "check_against_measurements": "This method missed its check: for six elements, differences between mean shifts were 0.32 V off, where 0.25 was allowed and predicting no change gives 0.44. That supports a large change's direction, and not its size. The other quantities are unchecked. No measured shift was compared for Ba. Measured with Ti alone, in other stacks: about +0.25 V for 1 nm of its oxide (Maeng et al., Applied Physics Letters 96, 082905, 2010).", "limits": "There is no silicon channel, gate metal or fixed charge, and the layer was put at the interface by hand. The potentials have no explicit long-range electrostatics. PET-MAD's energies favour large dipoles more than r²SCAN's do, so it probably exaggerates differences between layers. The slab's free faces can set its gap. The melt's height is fixed by an assumed volume for each oxide, which the added thickness mostly repeats.", "note": "This is one small glass. Its step scatters from glass to glass by 0.6 to 1.2 V, depending on the layer, so only the mean of many is a prediction. A state's shares are as the DFT code divides it among the atoms, and another division would give other shares.", "zero_of_the_shifts": "The blank only adds HfO₂ to HfO₂, which should shift nothing, yet its vacuum step lies 0.26 ± 0.05 V from that of the stack with no layer, for an unknown cause. So the zero of these shifts is unsure by about that much, and those from the blank were mostly more negative than the measured ones.", "threshold_shift_of_all_cells_V": {"mean": -1.033, "standard_error": 0.081, "cells": 127, "mean_from_the_stack_with_no_layer": -0.768}, "r2SCAN": {"vacuum_step_hafnia_less_silica_eV": -1.232, "slab_gap_eV": 2.632, "highest_filled_state_shares": {"Si": 0.06, "O": 0.94, "Hf": 0.0, "Ti": 0.0, "Ba": 0.0}, "lowest_empty_state_shares": {"Si": 0.0, "O": 0.21, "Hf": 0.05, "Ti": 0.73, "Ba": 0.0}, "threshold_shift_V": -0.394, "largest_force_left_eV_per_angstrom": 0.11, "dopants": {"Ba": {"effective_coordination_number": 5.79, "oxygen_bond_angstrom": 2.743, "share_of_its_oxygens_on_Si": 0.69, "share_of_its_oxygens_on_Hf": 0.41}, "Ti": {"effective_coordination_number": 4.46, "oxygen_bond_angstrom": 1.907, "share_of_its_oxygens_on_Si": 0.0, "share_of_its_oxygens_on_Hf": 1.0}}, "Si_O_Si_bridges": 42, "oxygens_on_one_Si": 12, "O_O_bonds": 0}, "structure_from_the_learned_potentials": {"cell_angstrom": [10.5, 10.5, 30.0], "elements": "Si Si O O Si O O Si O Si Si Si O O O O Si Si O O O O Si O O O O O Si O Si O O O O O Si O Si O Si O O O O O O O O O Si O Si Si Si Si O Si O O O O O Si Si O O O O O O Si O O O O O O Hf O O O O O Hf O O Hf O Hf O O Hf O O O Hf Hf O Hf Hf O O Hf O O O O Hf Hf O Hf Hf Hf O O O O Hf O O O O O O O Hf O Hf Hf O O Hf O O O O Hf Hf Hf O Hf O O Ti O Ba O O O Ba Ba Ti Ba Ba Ba O O O O O O", "tags": "100111101110010111010010101001011010100111000111111010001110000100111010112212212112222221111121121222211212222121211112221111112122212121211122111111111111111111", "positions_angstrom": [[7.698, 5.992, 14.428], [10.06, 7.42, 6.581], [2.42, 7.739, 7.72], [3.587, 7.985, 10.087], [10.11, 1.694, 13.84], [1.17, 3.277, 10.129], [7.97, 3.384, 10.813], [6.4, 3.985, 7.128], [3.92, 8.172, 12.81], [5.862, 3.605, 13.649], [7.708, 2.21, 11.862], [7.18, 6.887, 6.275], [9.618, 8.591, 7.633], [1.598, 8.337, 11.802], [2.889, 2.609, 8.644], [0.504, 9.516, 9.836], [1.609, 2.414, 11.387], [8.638, 3.919, 9.39], [6.654, 5.325, 6.185], [0.111, 5.268, 12.271], [2.307, 5.9, 5.924], [6.117, 7.909, 5.544], [3.743, 4.53, 11.713], [0.992, 3.598, 7.118], [4.331, 4.328, 10.223], [8.722, 7.001, 5.715], [10.277, 0.221, 14.434], [6.251, 1.048, 8.692], [8.091, 9.01, 7.998], [7.439, 7.09, 13.303], [3.432, 8.661, 8.57], [2.159, 0.92, 10.842], [4.912, 4.651, 12.81], [0.709, 1.144, 8.565], [9.745, 3.071, 8.717], [4.889, 4.062, 7.697], [10.165, 5.958, 10.955], [2.571, 5.163, 8.398], [4.986, 8.916, 6.169], [0.827, 6.695, 9.987], [1.572, 0.183, 9.482], [10.358, 2.752, 15.007], [0.806, 8.001, 5.677], [0.138, 6.085, 7.342], [6.625, 2.439, 6.546], [5.458, 9.96, 10.825], [7.642, 0.854, 11.014], [9.573, 7.64, 11.293], [0.652, 2.017, 12.59], [8.99, 5.45, 9.974], [3.023, 7.574, 11.582], [2.778, 10.134, 8.562], [0.48, 8.146, 10.619], [1.266, 2.675, 8.453], [3.678, 4.028, 8.764], [6.469, 0.862, 7.067], [2.981, 5.961, 11.76], [3.431, 7.947, 14.468], [9.249, 5.93, 14.896], [7.447, 4.266, 8.327], [7.717, 10.283, 7.011], [4.834, 8.659, 7.776], [3.55, 8.438, 5.483], [6.642, 0.107, 9.998], [1.484, 5.181, 7.172], [7.299, 7.582, 7.761], [2.864, 3.214, 12.146], [7.677, 9.387, 9.5], [8.659, 1.972, 13.121], [5.354, 0.035, 6.142], [1.876, 7.618, 14.536], [2.321, 7.546, 6.105], [2.416, 7.908, 20.82], [6.033, 4.026, 17.361], [3.626, 4.366, 24.466], [6.071, 7.86, 24.514], [7.709, 0.835, 20.848], [6.391, 6.109, 22.702], [7.508, 0.861, 22.982], [5.34, 9.987, 19.299], [3.67, 6.105, 22.506], [10.11, 1.086, 20.114], [2.936, 9.348, 18.452], [8.924, 9.608, 22.505], [7.508, 4.36, 22.988], [8.878, 7.861, 24.463], [3.624, 0.861, 24.457], [2.259, 7.858, 22.984], [6.066, 0.856, 24.507], [1.285, 4.529, 18.916], [2.436, 6.277, 18.864], [5.442, 8.088, 17.351], [9.236, 9.603, 20.315], [4.944, 4.418, 20.708], [8.872, 0.863, 24.458], [4.271, 6.728, 15.044], [9.079, 6.054, 20.375], [10.172, 6.108, 24.091], [10.472, 6.258, 18.863], [2.259, 4.36, 22.988], [4.924, 9.606, 24.085], [6.39, 2.611, 22.7], [1.144, 9.609, 22.704], [4.432, 2.801, 16.83], [5.391, 2.323, 19.369], [6.07, 4.356, 24.517], [5.892, 0.851, 17.085], [8.918, 2.614, 22.506], [4.921, 6.107, 24.093], [2.256, 0.86, 22.986], [3.669, 2.616, 22.507], [6.43, 7.876, 19.159], [7.511, 7.858, 22.987], [3.688, 2.739, 20.386], [1.14, 6.108, 22.696], [10.189, 4.064, 20.2], [4.964, 7.831, 20.548], [7.792, 7.873, 20.814], [6.419, 4.301, 19.353], [8.876, 4.366, 24.463], [3.672, 9.606, 22.501], [1.139, 2.609, 22.696], [2.885, 0.871, 20.784], [7.861, 9.551, 18.808], [2.416, 4.397, 20.846], [7.776, 4.363, 20.904], [3.666, 9.533, 20.317], [6.866, 6.115, 15.826], [10.171, 9.608, 24.093], [3.8, 6.127, 20.363], [0.821, 7.856, 24.513], [0.815, 0.86, 24.515], [4.921, 2.609, 24.092], [2.872, 3.102, 18.611], [0.819, 4.356, 24.514], [6.211, 2.429, 12.536], [3.628, 7.859, 24.456], [4.387, 9.906, 17.089], [10.17, 2.609, 24.09], [5.103, 5.996, 16.683], [7.998, 2.636, 18.903], [6.797, 0.871, 18.909], [6.395, 9.607, 22.694], [8.918, 6.111, 22.505], [1.029, 7.75, 19.382], [10.297, 7.798, 20.79], [10.014, 8.293, 13.936], [3.315, 1.118, 16.64], [7.647, 6.077, 18.947], [3.932, 9.357, 15.149], [1.304, 4.911, 14.608], [6.768, 7.204, 10.97], [9.116, 2.519, 20.472], [8.641, 3.984, 16.533], [0.84, 1.075, 17.169], [4.289, 0.453, 12.894], [3.645, 4.548, 16.422], [7.213, 4.429, 13.973], [5.12, 2.817, 14.837], [0.516, 3.748, 17.371], [5.194, 6.01, 18.811], [0.192, 9.242, 18.82]]}, "structure_after_r2SCAN": {"cell_angstrom": [10.5, 10.5, 30.0], "elements": "Si Si O O Si O O Si O Si Si Si O O O O Si Si O O O O Si O O O O O Si O Si O O O O O Si O Si O Si O O O O O O O O O Si O Si Si Si Si O Si O O O O O Si Si O O O O O O Si O O O O O O Hf O O O O O Hf O O Hf O Hf O O Hf O O O Hf Hf O Hf Hf O O Hf O O O O Hf Hf O Hf Hf Hf O O O O Hf O O O O O O O Hf O Hf Hf O O Hf O O O O Hf Hf Hf O Hf O O Ti O Ba O O O Ba Ba Ti Ba Ba Ba O O O O O O", "tags": "100111101110010111010010101001011010100111000111111010001110000100111010112212212112222221111121121222211212222121211112221111112122212121211122111111111111111111", "positions_angstrom": [[7.724, 6.026, 14.362], [10.06, 7.42, 6.581], [2.42, 7.739, 7.72], [3.606, 7.995, 10.075], [10.161, 1.719, 13.833], [1.18, 3.284, 10.127], [8.003, 3.414, 10.813], [6.4, 3.985, 7.128], [3.896, 8.288, 12.77], [5.903, 3.643, 13.583], [7.761, 2.213, 11.833], [7.18, 6.887, 6.275], [9.618, 8.591, 7.633], [1.586, 8.35, 11.772], [2.889, 2.609, 8.644], [0.496, 9.528, 9.824], [1.645, 2.44, 11.384], [8.647, 3.936, 9.379], [6.654, 5.325, 6.185], [0.108, 5.26, 12.22], [2.307, 5.9, 5.924], [6.117, 7.909, 5.544], [3.771, 4.584, 11.692], [0.992, 3.598, 7.118], [4.343, 4.37, 10.2], [8.722, 7.001, 5.715], [10.37, 0.265, 14.457], [6.251, 1.048, 8.692], [8.091, 9.01, 7.998], [7.465, 7.103, 13.224], [3.432, 8.661, 8.57], [2.16, 0.934, 10.836], [4.998, 4.703, 12.721], [0.709, 1.144, 8.565], [9.766, 3.097, 8.717], [4.889, 4.062, 7.697], [10.151, 5.978, 10.925], [2.571, 5.163, 8.398], [4.986, 8.916, 6.169], [0.824, 6.704, 9.96], [1.572, 0.188, 9.481], [10.344, 2.794, 14.994], [0.806, 8.001, 5.677], [0.138, 6.085, 7.342], [6.625, 2.439, 6.546], [5.482, 9.992, 10.843], [7.703, 0.872, 10.963], [9.568, 7.645, 11.264], [0.742, 2.062, 12.631], [8.982, 5.478, 9.934], [3.026, 7.624, 11.568], [2.778, 10.134, 8.562], [0.472, 8.151, 10.593], [1.266, 2.675, 8.453], [3.678, 4.028, 8.764], [6.469, 0.862, 7.067], [3.01, 6.012, 11.774], [3.416, 8.061, 14.411], [9.264, 5.974, 14.854], [7.447, 4.266, 8.327], [7.717, 10.283, 7.011], [4.834, 8.659, 7.776], [3.55, 8.438, 5.483], [6.658, 0.118, 9.998], [1.484, 5.181, 7.172], [7.299, 7.582, 7.761], [2.911, 3.257, 12.112], [7.665, 9.379, 9.495], [8.725, 1.938, 13.073], [5.354, 0.035, 6.142], [1.874, 7.691, 14.518], [2.321, 7.546, 6.105], [2.349, 8.087, 20.695], [5.964, 4.158, 17.28], [3.571, 4.547, 24.347], [6.016, 8.041, 24.395], [7.671, 1.0, 20.736], [6.336, 6.29, 22.582], [7.453, 1.042, 22.862], [5.273, 10.169, 19.193], [3.615, 6.286, 22.386], [10.069, 1.253, 20.005], [2.876, 9.523, 18.332], [8.87, 9.789, 22.386], [7.453, 4.541, 22.868], [8.824, 8.042, 24.343], [3.57, 1.042, 24.338], [2.204, 8.039, 22.864], [6.011, 1.037, 24.387], [1.236, 4.707, 18.811], [2.384, 6.451, 18.732], [5.42, 8.254, 17.238], [9.172, 9.776, 20.203], [4.878, 4.603, 20.608], [8.817, 1.044, 24.339], [4.342, 6.882, 14.925], [9.022, 6.226, 20.255], [10.118, 6.289, 23.972], [10.412, 6.424, 18.745], [2.204, 4.541, 22.869], [4.869, 9.787, 23.966], [6.335, 2.792, 22.58], [1.09, 9.79, 22.584], [4.364, 2.967, 16.724], [5.367, 2.478, 19.35], [6.015, 4.536, 24.398], [5.856, 1.026, 16.994], [8.863, 2.795, 22.386], [4.867, 6.288, 23.974], [2.201, 1.041, 22.867], [3.614, 2.797, 22.388], [6.374, 8.051, 19.056], [7.456, 8.039, 22.868], [3.634, 2.912, 20.275], [1.085, 6.289, 22.577], [10.128, 4.236, 20.086], [4.894, 8.011, 20.423], [7.738, 8.056, 20.698], [6.353, 4.472, 19.264], [8.822, 4.547, 24.344], [3.617, 9.787, 22.382], [1.084, 2.79, 22.577], [2.818, 1.051, 20.662], [7.803, 9.725, 18.697], [2.348, 4.568, 20.719], [7.72, 4.541, 20.789], [3.597, 9.713, 20.201], [6.872, 6.184, 15.744], [10.116, 9.789, 23.973], [3.741, 6.309, 20.24], [0.766, 8.037, 24.394], [0.76, 1.041, 24.396], [4.866, 2.79, 23.973], [2.878, 3.301, 18.479], [0.764, 4.537, 24.394], [6.272, 2.436, 12.516], [3.573, 8.04, 24.336], [4.351, 10.074, 17.002], [10.115, 2.79, 23.971], [5.099, 6.142, 16.576], [7.951, 2.792, 18.804], [6.738, 1.044, 18.811], [6.34, 9.788, 22.574], [8.863, 6.292, 22.386], [0.962, 7.92, 19.26], [10.239, 7.971, 20.672], [9.988, 8.354, 13.907], [3.28, 1.274, 16.526], [7.592, 6.252, 18.841], [3.876, 9.486, 15.086], [1.285, 4.975, 14.581], [6.732, 7.194, 10.915], [9.068, 2.683, 20.364], [8.602, 4.007, 16.456], [0.821, 1.175, 17.104], [4.3, 0.542, 12.876], [3.617, 4.714, 16.264], [7.257, 4.447, 13.941], [5.086, 2.898, 14.743], [0.496, 3.905, 17.276], [5.145, 6.178, 18.709], [0.116, 9.412, 18.702]]}, "run_times": ["melt and quench of 2 cells with the learned potential PET-MAD, 64 runs (162 atoms): 2,388 to 5,431 s each on 4 vCPUs (AMD EPYC, Intel Xeon).", "r²SCAN relaxation, 127 runs (162 atoms): 102 to 823 s each on 16 vCPUs (AMD EPYC, Intel Xeon).", "HSE06 single point, 4 runs (162 atoms): 502 to 1,070 s each on 16 vCPUs (AMD EPYC, Intel Xeon)."]}